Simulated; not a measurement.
{"formula": "HfMoO4", "space_group": "C2/m", "property": "magnetic ground state among collinear orders", "method": {"name": "r²SCAN+U (U = 2.7 eV on Mo)", "program": "dft", "known_error": "On oxides and halides with a U in our tests, it told rightly whether a magnet has a net moment or is an antiferromagnet in 158 of 184, missed measured ordered moments by 0.3 μB on average, and gave an order to 10 of 11 that really have none. Its competing phases and elements may have used one too. Put on one zero, their energies agreed within 0.13 meV per atom in nine of ten, but about one magnetic run in fifty ended in another state."}, "notes": ["The moments are spins alone, and a site's is that within a sphere whose radius is about 0.4 of its atom's shortest bond. That holds only a third to three quarters of a 4d or 5d ion's spin.", "The values with spin–orbit coupling rest on a further run, with no atom moved and the spins started along c. All the others leave it out.", "The gap in r²SCAN+U may be too narrow, but a U on Mo or W can also open a gap in a crystal that is really a metal.", "With a U, an order of the d orbitals can distort a crystal far more than it really does."], "caution": "Some of these results are doubtful; see the notes after them.", "structure": {"cell": {"a": 6.747, "b": 6.711, "c": 3.216, "beta": 91.38}, "sites": [["Hf", "2a", 0, 0, 0], ["Mo", "2d", 0, 0.5, 0.5], ["O", "4h", 0, 0.1975, 0.5], ["O", "4i", 0.3098, 0, 0.0119]], "relaxed_in": "r²SCAN+U (U = 2.7 eV on Mo)", "starting_structure": "a calculated one from the Alexandria database"}, "values": {"magnetic_order": "antiferromagnetic", "kind_of_order_is_decided_in_this_method": true, "net_moment_μB_per_formula_unit": 0.0, "site_moments_μB": {"Mo": [1.15, -1.15]}, "with_spin_orbit": {"sizes_of_spin_moments_μB": {"Mo": 1.15}}, "without_it_on_the_same_k_points": {"sizes_of_spin_moments_μB": {"Mo": 1.15}}, "list_of_orders": [{"order": "the ground state's order (spins opposed in none of the Mo–Mo pairs at 3.22 Å, half at 4.76 Å, all at 6.71 Å and all at 6.75 Å)", "energy_meV_per_magnetic_atom": -3.7}, {"order": "spins opposed in none of the Mo–Mo pairs at 3.22 Å, half at 4.76 Å, all at 6.71 Å and none at 6.75 Å", "energy_meV_per_magnetic_atom": -1.9}, {"order": "spins opposed in none of the Mo–Mo pairs at 3.22 Å, 1/4 at 4.76 Å, half at 6.71 Å and half at 6.75 Å", "energy_meV_per_magnetic_atom": -1.9}, {"order": "spins opposed in none of the Mo–Mo pairs at 3.22 Å, half at 4.76 Å, none at 6.71 Å and all at 6.75 Å", "energy_meV_per_magnetic_atom": -1.8}, {"order": "parallel spins", "energy_meV_per_magnetic_atom": 0}, {"order": "spins opposed in all of the Mo–Mo pairs at 3.22 Å, none at 4.76 Å, none at 6.71 Å and none at 6.75 Å", "energy_meV_per_magnetic_atom": 35}]}, "ground_state": {"method": "r²SCAN+U", "program": "dft", "energy_above_hull_meV_per_atom": 56}, "notes_on_the_results": {"notes": ["By their coarse meshes of k-points, the list's energies can be several meV off.", "The crystal's relaxation began in space group Cmmm with 6 atoms in the primitive cell, and didn't keep that symmetry.", "Spins are parallel out to 3.22 Å, and opposed in half of the Mo–Mo pairs at 4.76 Å and in half at 5.70 Å. The spins form alternating (110) layers, 4.8 Å apart.", "This is the lowest state found from 12 collinear starts. The list's distances and energies, per Mo, are from rougher runs with fewer k-points, on the structure relaxed from parallel spins. With the two compared states relaxed and with the full k-points, this state lies 3.6 meV per Mo below parallel spins. The list leaves out further states, from +0.1 up.", "The electrons with a U may settle in several states, and this is the lowest that a search found in this cell. The orbitals with a U have less symmetry than the starting structure, and the atoms were free to follow. A run that starts from free atoms' orbitals, with high parallel spins, ends instead in a metal. Before DFT's relaxation, which may have begun from a structure that a learned potential had relaxed, that lies 3 meV per atom above the lowest state that a search of the orbitals finds.", "A U works against bonds between atoms of Mo or W, and favours moments in their place: in our tests with r²SCAN, it removed the pairs of MoO₂'s measured structure, and took the real La₂Mo₂O₇ from 9 to 67 meV per atom above the hull. Here such atoms have moments and lie near enough to bond, so those moments, the structure and any gap may be false, and the crystal may seem more stable than it is."]}}